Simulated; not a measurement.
{"formula": "Mn6AlGe", "space_group": "P4/mmm", "property": "electric field gradients and quadrupole couplings", "method": {"name": "r²SCAN", "program": "dft", "known_error": "In our tests on 74 crystals, none a known magnet or with a U, 83 quadrupole couplings lay typically 10% from the measured ones, but small ones can be far off, and in four salts with nearly degenerate d orbitals Fe's Mössbauer splittings were mostly 1.6 to 3 times too large."}, "notes": ["The gradients are for atoms at rest. Vzz is the tensor's principal value of largest size. A coupling is the size of eQVzz/h, for the isotope's tabulated quadrupole moment Q (Stone, IAEA, INDC(NDS)-0833, 2021). A site's number counts its element's sites in the structure's order.", "The remaining notes are on the crystal's structure and ground state.", "r²SCAN can give a metal moments that are too large, or that the real one lacks, and can choose the wrong order.", "r²SCAN's large moments on Mn made several metals' volumes over 5% too large in our tests."], "caution": "Some of these results are doubtful; see the notes after them.", "structure": {"cell": {"a": 3.748, "c": 7.735}, "sites": [["Mn", "1a", 0, 0, 0], ["Mn", "1b", 0, 0, 0.5], ["Mn", "4i", 0, 0.5, 0.2509], ["Al", "1c", 0.5, 0.5, 0], ["Ge", "1d", 0.5, 0.5, 0.5]], "relaxed_in": "r²SCAN", "starting_structure": "a guess, made by putting other elements into another crystal's structure, and relaxing or resizing it with learned potentials"}, "values": {"sites": {"Mn1": {"Vzz_1e21_V_per_m2": 5.64, "asymmetry": 0.4, "isotope": "55Mn", "quadrupole_coupling_size_MHz": 45.0, "highest_NQR_line_MHz": 13.1}, "Mn2": {"Vzz_1e21_V_per_m2": 5.87, "asymmetry": 0.8, "isotope": "55Mn", "quadrupole_coupling_size_MHz": 46.9, "highest_NQR_line_MHz": 12.8}, "Mn3": {"Vzz_1e21_V_per_m2": -2.93, "asymmetry": 0.25, "isotope": "55Mn", "quadrupole_coupling_size_MHz": 23.4, "highest_NQR_line_MHz": 6.94}, "Al": {"Vzz_1e21_V_per_m2": -0.59, "asymmetry": 0.1, "Vzz_axis": "at right angles to c", "isotope": "27Al", "quadrupole_coupling_size_MHz": 2.07, "highest_NQR_line_MHz": 0.621}, "Ge": {"Vzz_1e21_V_per_m2": 2.61, "asymmetry": 0.41, "isotope": "73Ge", "quadrupole_coupling_size_MHz": 12.4, "highest_NQR_line_MHz": 2.04}}}, "ground_state": {"method": "r²SCAN", "program": "dft", "energy_above_hull_meV_per_atom": 27, "magnetic_order": "ferrimagnetic"}, "notes_on_the_results": {"notes": ["By Löwdin's projections, Al's p orbital along the axis of Vzz holds 0.94 electrons, and the two across it 0.95 each on average. These counts move charge from anions to cations, so they compare only between sites with like neighbours, and to about 0.03 electron. In our tests an imbalance of under 0.2 electron followed the gradient poorly.", "At Mn1, Mn2, Mn3 and Ge, a coarser mesh of k-points may change the gradient by up to a quarter, or by 0.04 × 10²¹ V/m² where it is small.", "The gradients are those of the magnetic state, whose order, uneven filling of the orbitals or slight distortion can give a site a gradient or an asymmetry that the structure's symmetry forbids. Where it makes a site's atoms differ, the largest is given. Vzz runs from −2.93 to −2.75 at Mn3. An NQR line leaves out the hyperfine field of that order, which would split it.", "The remaining notes are on the crystal's structure and ground state.", "In its magnetic order, a distortion shifts atoms by up to 0.02 Å, which is averaged out in the structure that is given."]}, "run_times": {"this_property": ["r²SCAN single point with electric field gradients, 2 runs (8 atoms, spin-polarised): 58 s (1,690 k-points) and 1.9 min (3,584 k-points) on 16 vCPUs (AMD EPYC).", "r²SCAN single point (8 atoms, 800 k-points, spin-polarised): 36 s on 16 vCPUs (AMD EPYC).", "Together these used 55 vCPU-minutes."]}}